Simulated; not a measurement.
{"molecule": "ReI4", "what": "The cross section and rate for the ionisation of rhenium tetraiodide by electrons, with its polarisability, in the gas", "formula": "I4Re", "about": "Each species is calculated as one molecule in vacuum, in its lowest form found. Molecules are chosen to fill series, and some have never been made.", "series": ["The ions of MI4, in the gas", "The ions of ReX4, in the gas", "The ions of ReIₙ, in the gas"], "method": {"structure": "The lowest form found of the neutral, a quartet, from starts that the learned potential OrbMol-v2 proposed. It was relaxed in ωB97X-D3(BJ), in PySCF.", "cross_section": "The binary-encounter-Bethe (BEB) model of Kim and Rudd (Phys. Rev. A 50, 3954), a formula with no fitted constant, on the binding and kinetic energies of Hartree–Fock orbitals from PySCF 2.15.1. Those are in def2-TZVP. The level with the largest share (82%) of the orbital that ωB97X-D3(BJ)'s ion lacks is moved to ωB97M-V's vertical ionisation energy, as is any that lies above that, and the others keep Hartree–Fock's energies, which are often too deep. The rates depend strongly on those levels, so they're rougher than the peak. It's the total over all the ions that a collision gives, but leaves out excitation followed by autoionisation. Orbitals of like energies are listed together. Atoms beyond Ne have that basis uncontracted, and SBKJC core potentials, after Huo and Kim (Chem. Phys. Lett. 319, 576). Ionisation from those cores is left out.", "on_G₀W₀'s_levels": "The same sum, on ωB97X-D3(BJ)'s orbitals in that basis, with their binding energies from PySCF's G₀W₀ (density-fitted, by analytic continuation), and with no level moved. Each estimates a band of the photoelectron spectrum, without spin–orbit coupling, though beyond about 20 eV a real band often breaks up into satellites. Levels that DFT puts deeper than 40 eV only keep DFT's energies, and are marked so. A level's make-up is Löwdin's, in the free atoms' orbitals. Each spin has levels of its own, which only roughly stand for the ion's multiplets.", "dipole_and_polarisability": "ωB97M-V without its VV10 term, in PySCF, with all electrons in x2c-TZVPPall and diffuse functions. The polarisability is the electronic part alone, from the dipole in small static fields."}, "checks_against_measurements": ["On 1 measured peak cross section of a transition metal's compound, BEB on Hartree–Fock's levels is off by 0.30 Å² (2.0%), but that is too few to judge. BEB on G₀W₀'s levels is off by 9.7%.", "The rates, and the cross sections away from the peak, aren't checked.", "On 23 measured first photoelectron bands of transition metals' compounds (mostly closed shells), G₀W₀ is off by a mean of 0.25 eV (2.6%) and at most 0.7 eV, which passes the limit of 5% that was set beforehand. Their deeper levels aren't checked.", "On 16 measured polarisabilities (of hydrides, halides, three metallocenes and OsO4), ωB97M-V is off by a mean of 0.31 Å³ (3.6%), which passes the limit of 6% that was set beforehand, as do its trends. It had no case like this one, so this counts as unchecked."], "doubts": ["Some of these results are doubtful; see the notes after them."], "vertical_ionisation_energy_eV": {"ωB97M-V": 7.87, "PBE0-D3(BJ)": 7.54, "r²SCAN-D4": 7.29, "B2GP-PLYP-D3(BJ)": 7.21, "CCSD(T)": 7.49}, "Hartree–Fock_orbitals_[binding_eV,kinetic_eV,electrons]": [[9.2, 25.9, 1, "moved to the ionisation energy"], [9.7, 22.6, 1], [9.9, 14.4, 2], [10.2, 14.4, 4], [10.2, 23.4, 1], [11.5, 13.3, 4], [11.6, 12.8, 2], [12.0, 13.5, 2], [12.4, 17.1, 1], [12.7, 20.7, 2], [13.8, 28.0, 2], [13.9, 15.2, 2], [15.4, 42.2, 2], [16.0, 41.0, 1], [24.7, 11.8, 6], [25.4, 10.1, 2], [58.0, 54.1, 3], [63.6, 52.9, 3], [101.5, 40.1, 1], [105.5, 39.2, 1]], "BEB_cross_section_Å²": {"8 eV": 0.0172, "10 eV": 0.342, "12 eV": 2.21, "15 eV": 6.7, "20 eV": 13.1, "30 eV": 20.1, "50 eV": 24.2, "70 eV": 24.0, "100 eV": 22.1, "200 eV": 16.3, "500 eV": 9.06, "1000 eV": 5.37}, "its_peak": {"eV": 56, "Å²": 24.3}, "BEB_rate_coefficient_for_Maxwellian_electrons_m³_per_s": {"kT = 2 eV": {"value": 1.2e-15, "with_the_methods'_highest_and_lowest_ionisation_energies": [1.2e-15, 1.4e-15]}, "kT = 3 eV": {"value": 8.5e-15, "with_the_methods'_highest_and_lowest_ionisation_energies": [8.5e-15, 9.1e-15]}, "kT = 5 eV": {"value": 4.8e-14, "with_the_methods'_highest_and_lowest_ionisation_energies": [4.8e-14, 5e-14]}, "kT = 10 eV": {"value": 2.1e-13, "with_the_methods'_highest_and_lowest_ionisation_energies": [2.1e-13, 2.2e-13]}}, "on_G₀W₀'s_levels": {"G₀W₀_levels_[binding_eV,kinetic_eV,electrons,make-up]": [[7.8, 31.8, 1, "63% I 5p, 34% Re 5d"], [8.3, 30.5, 1, "70% I 5p, 30% Re 5d"], [8.7, 31.3, 1, "66% I 5p, 33% Re 5d"], [9.3, 14.6, 2, "99% I 5p"], [9.6, 14.6, 3, "99% I 5p"], [9.8, 14.1, 1, "100% I 5p"], [10.6, 12.8, 2, "96% I 5p"], [10.7, 16.1, 1, "78% I 5p, 22% Re 5d"], [10.8, 13.5, 3, "93% I 5p"], [11.2, 13.7, 1, "97% I 5p"], [11.2, 15.3, 1, "76% I 5p, 21% Re 5d"], [11.3, 19.8, 1, "82% I 5p"], [11.7, 23.7, 2, "62% I 5p, 34% Re 5d"], [11.8, 33.1, 1, "69% Re 5d, 30% I 5p"], [12.1, 33.1, 1, "61% Re 5d, 36% I 5p"], [12.2, 26.4, 2, "54% I 5p, 42% Re 5d"], [12.4, 21.1, 1, "56% I 5p, 26% Re 5d"], [12.7, 15.4, 1, "72% I 5p"], [13.0, 24.9, 1, "48% I 5p, 39% Re 5d"], [21.1, 11.8, 6, "94% I 5s"], [21.6, 10.2, 2, "81% I 5s"], [53.3, 53.8, 3, "99% Re 5p", "DFT's"], [55.4, 53.4, 3, "99% Re 5p", "DFT's"], [92.5, 40.3, 2, "98% Re 5s", "DFT's"]], "BEB_cross_section_Å²": {"8 eV": 0.0292, "10 eV": 0.92, "12 eV": 3.75, "15 eV": 9.48, "20 eV": 16.6, "30 eV": 24.5, "50 eV": 28.5, "70 eV": 27.9, "100 eV": 25.5, "200 eV": 18.6, "500 eV": 10.3, "1000 eV": 6.06}, "its_peak": {"eV": 54, "Å²": 28.5}, "BEB_rate_coefficient_for_Maxwellian_electrons_m³_per_s": {"kT = 2 eV": 1.9e-15, "kT = 3 eV": 1.2e-14, "kT = 5 eV": 6.4e-14, "kT = 10 eV": 2.7e-13}, "agreement": "Its first level, at 7.75 eV, is 2% below ωB97M-V's vertical ionisation energy without its spin–orbit shift. Its peak is 17% above that on Hartree–Fock's levels, and its rate at kT = 3 eV is 43% above theirs."}, "in_ωB97M-V": {"dipole_moment_D": 0.0, "mean_polarisability_Å³": 28.8}, "atoms_in_ωB97X-D3(BJ)_Å": "Re 0.000 0.000 0.000; I -2.506 -0.350 -0.045; I 1.014 0.666 2.221; I 0.036 1.736 -1.841; I 1.451 -2.048 -0.325", "notes_on_the_results": {"doubts": ["ωB97M-V is 0.38 eV from CCSD(T) for the vertical ionisation energy, so the main value is unsure."]}, "run_times": ["ωB97X-D3(BJ) relaxations of a neutral species, with its vibrations, and its single points in four functionals and with spin–orbit coupling, and its ions at that structure, its Hartree–Fock orbitals and its dipole in small fields, in PySCF (5 atoms): 2,010 s on 16 vCPUs (AMD EPYC).", "ωB97X-D3(BJ) single points of a neutral and its cation, with the neutral's Hartree–Fock orbitals and G0W0 levels, in PySCF (5 atoms): 382 s on 16 vCPUs (AMD EPYC)."]}